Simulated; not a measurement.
{"formula": "HfTiMoAu", "space_group": "P4mm", "property": "Mössbauer parameters", "of": {"nucleus": "197Au"}, "method": {"name": "r²SCAN", "program": "dft", "known_error": "Those of linear gold(I) were 11 to 38% too small, and those of square-planar gold(III) up to 1.9 mm/s off, most of all where the measured one is near zero."}, "notes": ["Spin–orbit coupling is left out, which can move the gradients at and beside Hf and Au. In our tests it moved some heavy elements' by next to nothing, and Bi's in Bi₂Se₃ by over half.", "The line was fitted to shifts from −1.47 to +2.45 mm/s, so one outside that range may be further off."], "values": {"sites": {"Au": {"isomer_shift_mm_per_s": null, "quadrupole_splitting_mm_per_s": -2.67, "Vzz_1e21_V_per_m2": -25.2, "asymmetry": 0, "Vzz_axis": "along c (towards a neighbouring Mo)"}}}, "structure": {"cell": {"a": 3.308, "c": 6.399}, "sites": [["Hf", "1a", 0, 0, 0], ["Ti", "1a", 0, 0, 0.4668], ["Mo", "1b", 0.5, 0.5, 0.2494], ["Au", "1b", 0.5, 0.5, 0.7271]], "relaxed_in": "r²SCAN", "starting_structure": "a calculated one from the Alexandria database"}, "ground_state": {"method": "r²SCAN", "program": "dft", "energy_above_hull_meV_per_atom": 12, "magnetic_order": "none"}, "notes_on_the_results": {"notes": ["The parameters are for atoms at rest. Velocities are for the γ ray of 77.3 keV. The splitting has the sign of eQVzz, for the ground level's tabulated quadrupole moment Q of +547 mb (Stone, IAEA, INDC(NDS)-0833, 2021).", "At Au the isomer shift comes out as +5.49 mm/s.", "By Löwdin's projections in the DFT code, Au's d orbitals hold 9.53 electrons, and dxy + dx²−y² − (dxz + dyz)/2 − dz² is +0.04, with z along the axis of Vzz. These counts move charge from anions to cations, so they compare only between sites with like neighbours, and to about 0.03 electron. A positive imbalance makes Vzz more positive, but uneven p orbitals, which aren't counted, often outweigh it.", "The isomer shift is against a source in Pt, from the density at the nucleus by a straight line that is fitted to the measured shifts of 12 sites. It misses those by nearly a fifth of their range, so the shift isn't given as a value."]}, "run_times": {"this_property": ["r²SCAN single point with electric field gradients (4 atoms, 13,824 k-points): 9.6 min on 4 vCPUs (Intel Xeon).", "r²SCAN single point with electric field gradients on a coarser k-mesh as a check (4 atoms, 5,776 k-points): 1.7 min on 4 vCPUs (Intel Xeon).", "r²SCAN single point (4 atoms, 3,072 k-points): 37 s on 4 vCPUs (AMD EPYC).", "Together these used 48 vCPU-minutes."]}}